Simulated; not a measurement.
{"material": "amorphous As₄₄Ge₂₆Te₂₁Se₉", "family": "selector and phase-change alloys", "design": {"base": "As", "second": "Ge", "second_percent": 26, "third": "Te", "third_percent": 21, "fourth": "Se", "fourth_percent": 9}, "nominal_atomic_percent": {"As": 44.0, "Ge": 26.0, "Se": 9.0, "Te": 21.0}, "method": "A learned potential (a NEP) cooled 6 melts of about 100 atoms (starting temperature 1200 K) at 0.7 K/ps, under 0.3 GPa, and another, PET-MAD, annealed them. r²SCAN+rVV10 then relaxed each glass's atoms and volume at 0 K. The melts were cooled under a load, which was chosen to bring six trial glasses near their measured densities. So fast a quench leaves more disorder than a real glass has, and the composition may really crystallise or unmix. VASP then calculated the cells in r²SCAN+rVV10 at one k-point, without spin. A cell counts as relaxed if no force is over 0.15 eV/Å. A learned potential proposes how the ions follow a strain or a field, and directions in which it slides are pinned. That can leave one cell's modulus a fifth too high. The moduli are Voigt's averages, an upper bound. Neighbours are counted within 0.4 Å of the sum of their covalent radii but not across four-membered rings, and their means are over the atoms. The mean bond length averages each kind of bond's median. The formation energy is from the elements' crystals and molecules, whose runs had their own cutoff and k-meshes, with no correction. The electrons' responses are plain r²SCAN's. The spectrum is of independent electrons on a finer mesh, with the empty bands raised by HSE06's shift. Tauc's line is fitted where α is 100,000 to 400,000 per cm. The index is at 1550 nm, from that spectrum alone. The index leaves out the defects' absorption, below the Tauc gap or under 0.25 eV in r²SCAN. A nearly gapless cell's index can be a fifth from the others'.", "check_against_measurements": {"summary": "Against measurements on chalcogenide films and glasses, this method's mean error, and its root-mean-square error in a change, were: density 3% low and 4% (32 cases, and 1 with no value); Young's modulus 14% low and 20% (32 cases); index 7% high and 11% (18 cases); dielectric constant κ 4% high and 24% (8 cases, and 2 with no value); Tauc gap 22% low and 29% (27 cases). Over amorphous materials of all sorts, they were 1% high and 2% for 50 bond lengths, and 1% high and 13% for 53 coordination numbers. Between like materials the Tauc gap did no better than predicting no change. There were too few cases to judge dielectric constant κ. No formation energy or thermal conductivity was compared.", "properties": {"density": {"bar": "met", "least_change_taken_as_resolved": "10%"}, "Young's modulus": {"bar": "missed, with an error in a change of 20%, against a bar of 13% and 44% for predicting no change", "least_change_taken_as_resolved": "22%"}, "refractive index": {"bar": "missed, with an error in a change of 11%, against a bar of 3.5% and 22% for predicting no change", "least_change_taken_as_resolved": "13%"}, "mean bond length": {"bar": "missed, with an error in a change of 2.7% among films, against a bar of 2% and 22% for predicting no change", "least_change_taken_as_resolved": "4%"}, "mean coordination number": {"bar": "missed, with an error in a change of 13% (15% among films), against a bar of 10% and 69% for predicting no change", "least_change_taken_as_resolved": "17%"}}, "failed": {"Tauc gap, between like materials": "an error in a change of 29%, against a bar of 9% and 24% for predicting no change"}}, "remarks": ["Tauc's line is fitted to the cells' mean r²SCAN spectrum of independent electrons, raised by that much, where α is 100,000 to 400,000 cm⁻¹."], "caution": "Some of these results are doubtful; see the notes after them.", "density_g_per_cm3": {"mean": 5.056, "standard_error": 0.038, "cells": 6}, "youngs_modulus_gpa": {"mean": 29.519, "standard_error": 1.227, "cells": 6}, "refractive_index": {"mean": 4.225, "standard_error": 0.097, "cells": 4}, "static_dielectric_constant": {"mean": 18.477, "standard_error": 1.39, "cells": 3}, "tauc_gap_ev": {"mean": 0.626, "standard_error": 0.074, "cells": 4}, "mean_coordination": {"mean": 2.973, "standard_error": 0.007, "cells": 6}, "mean_bond_length_angstrom": {"mean": 2.529, "standard_error": 0.004, "cells": 6}, "formation_energy_ev_per_atom": {"mean": 0.06, "standard_error": 0.003, "cells": 6}, "reuss_lower_bound_on_youngs_modulus_gpa": 27.192, "neighbours": {"As": {"As": {"number": 1.818, "median_distance_angstrom": 2.493}, "Ge": {"number": 0.898, "median_distance_angstrom": 2.492}, "Se": {"number": 0.053, "median_distance_angstrom": 2.422}, "Te": {"number": 0.28, "median_distance_angstrom": 2.635}}, "Ge": {"As": {"number": 1.519, "median_distance_angstrom": 2.492}, "Ge": {"number": 0.487, "median_distance_angstrom": 2.534}, "Se": {"number": 0.647, "median_distance_angstrom": 2.415}, "Te": {"number": 1.179, "median_distance_angstrom": 2.643}}, "Se": {"As": {"number": 0.259, "median_distance_angstrom": 2.422}, "Ge": {"number": 1.87, "median_distance_angstrom": 2.415}}, "Te": {"As": {"number": 0.587, "median_distance_angstrom": 2.635}, "Ge": {"number": 1.46, "median_distance_angstrom": 2.643}, "Te": {"number": 0.063, "median_distance_angstrom": 2.783}}}, "spectrum": {"note": "Near and below the gap it includes the defect states that so fast a quench leaves.", "photon_energy_ev": [0.1, 0.6, 1.1, 1.6, 2.1, 2.6, 3.1, 3.6], "epsilon_2": [0.0, 2.58, 5.339, 8.402, 11.502, 12.83, 13.721, 14.002]}, "notes_on_the_results": {"remarks": ["Cell 2 gave no response to a field. Its gap in r²SCAN is under 0.25 eV, which is too narrow for a finite field.", "Cell 1's response to a field is kept, but is doubtful. Its gap in r²SCAN is under 0.25 eV on the spectrum's finer mesh, and defect levels often inflate such a cell's ε∞, which here is 15.3.", "Where a cell's gap on that mesh is over 0.25 eV, ε∞ is 13.8, 12.5.", "HSE06's highest filled and lowest empty levels at Γ, which may be a defect's, lie 0.68, 0.61, 0.61, 0.96 eV apart in the cells. It puts the six levels on each side of the gap 0.32 eV further apart, on average, than r²SCAN does.", "The cells' own indices are 4.346, 4.372, 4.248, 3.953, and those cells' mean density is 5.071 g/cm³.", "These cells' mean spectrum absorbs at the index's wavelength (α is about 40,000 cm⁻¹), so that figure is the real part."]}, "run_times": ["melt and quench on a learned NEP in LAMMPS, and an anneal on PET-MAD-S 1.6, 6 runs (100 atoms): 878 to 1,675 s each on 4 vCPUs (AMD EPYC, Intel Xeon).", "r²SCAN+rVV10 relaxation in VASP, 6 runs (100 atoms): 487 to 1,900 s each on 16 vCPUs (AMD EPYC, Intel Xeon).", "r²SCAN response to a field in VASP, 3 runs (100 atoms): 2,538 to 4,106 s each on 16 vCPUs (AMD EPYC).", "r²SCAN+rVV10 force constants in VASP, 3 runs (100 atoms): 570 to 620 s each on 16 vCPUs (AMD EPYC).", "r²SCAN+rVV10 elastic constants in VASP, 6 runs (100 atoms): 1,018 to 1,243 s each on 16 vCPUs (AMD EPYC, Intel Xeon).", "HSE06 levels in VASP, 4 runs (100 atoms): 140 to 220 s each on 16 vCPUs (AMD EPYC).", "r²SCAN optical spectrum in VASP, 4 runs (100 atoms): 461 to 1,044 s each on 16 vCPUs (AMD EPYC, Intel Xeon).", "r²SCAN response to a field in VASP, with no result: 136 s on 16 vCPUs (AMD EPYC)."]}